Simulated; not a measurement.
{"formula": "Sr2TmNbO6", "space_group": "Imm2", "property": "electronic permittivity and Born charges", "method": {"name": "HSE06 perturbation theory, with the ions held, on the structure from r²SCAN", "program": "our DFT code", "known_error": "In our tests of HSE06 on 19 crystals without moments, the electronic permittivity was typically 2% from the measured one, and at worst 35% too low, but no tested crystal had 4f in the core."}, "notes": ["The indices and the reflectance, at normal incidence, hold well below the gap and above the vibrations, and the polarisability is by Clausius and Mossotti's relation. A single permittivity is a mean over directions, and the single index and the reflectance follow from the mean electronic permittivity. The principal indices are listed lowest first, and the birefringence is their spread.", "Tensors have x along a and y in the plane of a and b, and a Born tensor is that of the atom at its site's listed position, with a row for each direction of the field. An element's sites are numbered in the structure's order.", "The remaining notes are on the crystal's structure and ground state.", "Tm is calculated as trivalent, with its 4f electrons held in the core, so their moment and levels are left out. Its PAW file is pslibrary's, regenerated with an added f projector that was set by agreement with VASP.", "Tm's empty 4f level may really lie below the conduction band, and narrow the gap.", "The gap in r²SCAN is usually too narrow, unless a real 4f level lies inside it."], "caution": "Some of these results are doubtful; see the notes after them.", "structure": {"cell": {"a": 5.847, "b": 8.267, "c": 5.883}, "sites": [["Sr", "4d", 0, 0.2506, 0], ["Tm", "2a", 0, 0, 0.4759], ["Nb", "2b", 0, 0.5, 0.4731], ["O", "4c", 0.2538, 0, 0.1974], ["O", "4c", 0.2684, 0, 0.7201], ["O", "4d", 0, 0.2611, 0.4546]], "relaxed_in": "r²SCAN", "starting_structure": "a calculated one from the Materials Project"}, "values": {"electronic_permittivity": 3.96, "refractive_index": 1.99, "principal_refractive_indices": [1.988, 1.992, 1.994], "birefringence": 0.006, "reflectance_below_the_gap": 0.11, "electronic_polarisability_Å3_per_formula_unit": 16.9, "electronic_permittivity_tensor": [[3.97, 0, 0], [0, 3.97, 0], [0, 0, 3.95]], "born_charges_e": [{"site": "Sr", "mean": 2.54, "tensor": [[2.53, 0, 0], [0, 2.56, 0.12], [0, 0.12, 2.52]]}, {"site": "Tm", "mean": 4.58, "tensor": [[4.59, 0, 0], [0, 4.59, 0], [0, 0, 4.55]]}, {"site": "Nb", "mean": 6.64, "tensor": [[6.65, 0, 0], [0, 6.67, 0], [0, 0, 6.6]]}, {"site": "O1", "mean": -2.7, "tensor": [[-3.24, 0, 1.41], [0, -1.77, 0], [1.46, 0, -3.09]]}, {"site": "O2", "mean": -2.72, "tensor": [[-3.15, 0, -1.4], [0, -1.82, 0], [-1.35, 0, -3.19]]}, {"site": "O3", "mean": -2.72, "tensor": [[-1.76, 0, 0], [0, -4.6, -0.08], [0, -0.02, -1.81]]}]}, "ground_state": {"method": "r²SCAN", "program": "our DFT code", "energy_above_hull_meV_per_atom": 53, "magnetic_order_without_4f_moments": "none"}, "notes_on_the_results": {"notes": ["The structure's stability wasn't tested in HSE06. In r²SCAN a vibration at Γ is imaginary, at 169i cm⁻¹.", "The remaining notes are on the crystal's structure and ground state.", "The crystal's relaxation began in space group Pnn2 with 20 atoms in the primitive cell, and ended within 0.03 Å of the higher symmetry of space group Imm2.", "The crystal lies 53 meV per atom above another structure of this formula, one built by analogy with a form of Sr₂LuNbO₆, in space group P2_1/c."]}, "run_times": {"this_property": ["Our DFT code, HSE06 single point (10 atoms, 16 k-points): 16 s on 16 vCPUs (AMD EPYC).", "Our DFT code, HSE06 DFPT permittivity and Born charges with their ground state (10 atoms, 16 k-points, 144-point k-mesh for the field's response in a reduced basis, 256-point k-mesh for the sum of the electric susceptibility, 2×2×2 k-mesh for the exact exchange in that response): 16 min on 16 vCPUs (AMD EPYC).", "Together these used 4.5 vCPU-hours."]}}